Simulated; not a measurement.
{"series": "Hf0.5Zr0.5O2 with 2 X on cation sites, in a cell of 32 formula units, as a (111) film at -3% strain", "what_changes": "the element X", "about": "These values are gathered from the members' own records, and the series may have further members that aren't given here. A pair of members is compared in the methods that have both. The methods disagree on it if two put it in opposite orders, each by more than any stated margin, and it's otherwise too close to tell if one is within that margin. Signs are counted likewise. A percentage is null where the mean size is within the margin. Agreement between methods doesn't show that they're right.", "quantities": [{"quantity": "the best-oriented polar phase's energy over that of the polar phase in the film's named orientation, in meV per formula unit"}, {"quantity": "the polar phase's gap, in eV", "methods_and_checks": ["DFT, from structures that the learned potential PET-MAD proposed. Each semilocal functional has its own relaxations, and any other method is a single point on those of r²SCAN+rVV10. A film is a bulk cell, strained from its own composition's stress-free polar phase. The gap counts a defect's level. The nearest checks against measurements follow. The HSE06 gap, against a film of Hf0.5Zr0.5O2: 6% too high on 1 value (mark 10%). This met our marks."], "agreement": {"margin": 0.03, "all methods": {"on_each_pair's_order": {"agree": 1, "disagree": 0}}}}, {"quantity": "the barrier to uniform reversal by the tetragonal structure, in meV per formula unit"}, {"quantity": "the barrier to uniform reversal across the cation planes, in meV per formula unit"}, {"quantity": "the barrier on the lowest free path found, in meV per formula unit"}, {"quantity": "the polarisation that reverses by the tetragonal structure, in μC/cm²", "methods_and_checks": ["DFT, from structures that the learned potential PET-MAD proposed. Each semilocal functional has its own relaxations, and any other method is a single point on those of r²SCAN+rVV10. A film is a bulk cell, strained from its own composition's stress-free polar phase. The nearest checks against measurements follow, for r²SCAN+rVV10. The polarisation by the tetragonal route, against spontaneous ones inferred from Y-doped HfO2 films: 12% off on 3 values (mark 20%). This met our marks. That polarisation, against √3 times the remanent one of (111) HfO2 films with Ce, Y or Zr: 2.1 times as large on 5 values (mark 20%); the changes are 46% off; 2 of 2 go the right way. This missed our marks. A remanent value counts only the part of a film that is polar and switches."], "agreement": {"margin": 0.3, "all methods": {"on_each_pair's_order": {"agree": 1, "disagree": 0}}}}, {"quantity": "the polarisation that reverses across the cation planes, in μC/cm²", "methods_and_checks": ["DFT, from structures that the learned potential PET-MAD proposed. Each semilocal functional has its own relaxations, and any other method is a single point on those of r²SCAN+rVV10. A film is a bulk cell, strained from its own composition's stress-free polar phase. The nearest checks against measurements follow, for r²SCAN+rVV10. The polarisation by the tetragonal route, against spontaneous ones inferred from Y-doped HfO2 films: 12% off on 3 values (mark 20%). This met our marks. That polarisation, against √3 times the remanent one of (111) HfO2 films with Ce, Y or Zr: 2.1 times as large on 5 values (mark 20%); the changes are 46% off; 2 of 2 go the right way. This missed our marks. A remanent value counts only the part of a film that is polar and switches."], "agreement": {"margin": 0.3, "all methods": {"on_each_pair's_order": {"agree": 1, "disagree": 0}}}}]}